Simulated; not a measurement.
{"formula": "Sc4AuPSe2", "space_group": "P2/m", "property": "relaxed structure and formation energy", "method": {"name": "r²SCAN", "program": "our DFT code", "known_error": "On compounds other than oxides and halides in our tests, it missed measured formation enthalpies by 0.06 eV per atom and volumes by 1.6% on average. Its competing phases and elements may have used any of our builds. Put on one zero, their energies agreed within 0.13 meV per atom in nine of ten, but about one magnetic run in fifty ended in another state."}, "notes": ["A learned potential took the relaxation's first steps, and DFT finished it. No distortion of lower symmetry was looked for, except any that an order of spins or orbitals brings, so the crystal may be unstable against one.", "The values with spin–orbit coupling rest on a further run, with no atom moved. All the others leave it out. In our tests on six compounds, our DFT code and VASP differed by 0.01 eV per atom on average in the coupling's effect on the formation energy.", "The hull is built from a list of measured and predicted phases of these elements, in the same method. Most of those were relaxed by a learned potential and then loosely by DFT, which in a few left the potential's cell as it was.", "In our tests the cohesive energies of 22 transition metals missed by 0.4 eV per atom on average, and a compound carries its elements' errors in proportion.", "The states at the Fermi level are averaged over about 0.1 eV.", "A label such as Sc1 counts that element's sites, in the structure's order.", "Our list of phases has no other structure of this formula, so none was compared."], "values": {"formation_energy_eV_per_atom": -1.513, "energy_above_hull_meV_per_atom": 95, "cohesive_energy_eV_per_atom": 5.01, "band_gap_eV": 0.0, "states_at_fermi_level_per_eV_per_atom": 0.55, "unenhanced_sommerfeld_coefficient_mJ_per_K2_per_mol_of_atoms": 1.29, "density_g_per_cm3": 5.77, "volume_Å3_per_atom": 20.36, "magnetic_order": "none", "formation_energy_with_spin_orbit_eV_per_atom": -1.527, "band_gap_with_spin_orbit_eV": 0.0, "states_at_fermi_level_with_spin_orbit_per_eV_per_atom": 0.54, "dimensions_of_bonding": 3, "is_polar": false, "nearest_neighbours_Å": {"Sc–P": 2.65, "Sc–Se": 2.72, "Sc–Au": 2.73}, "neighbours": {"Sc1": "2 P at 2.65 Å, 1 Au at 2.73 Å, 3 Se (1 at 2.73 and 2 at 2.82 Å) and 7 Sc at 3.69 to 3.79 Å", "Sc2": "1 P at 2.65 Å, 3 Se (2 at 2.72 and 1 at 2.81 Å) and 2 Au at 2.74 Å [ScPSe₃, with angles of 88, 89, 92 and 179°]", "Au": "6 Sc (2 at 2.73 and 4 at 2.74 Å) [octahedron, angles 86 to 94°]", "P": "6 Sc at 2.65 Å", "Se1": "6 Sc (2 at 2.81 and 4 at 2.82 Å)", "Se2": "6 Sc (4 at 2.72 and 2 at 2.73 Å)"}, "shortest_distances_of_other_pairs_Å": {"Au–Au": 3.79}, "lowest_mixture_of_other_formulas": [{"formula": "Sc6PSe5", "space_group": "C2/m", "share_of_atoms": 0.375, "formation_energy_eV_per_atom": -1.851, "structure_is_from": "Alexandria"}, {"formula": "Sc2PSe", "space_group": "P6_3/mmc", "share_of_atoms": 0.375, "formation_energy_eV_per_atom": -1.861, "structure_is_by_analogy": true}, {"formula": "ScAu", "space_group": "Cmcm", "share_of_atoms": 0.25, "formation_energy_eV_per_atom": -0.86, "structure_is_by_analogy": true}], "energy_above_that_mixture_meV_per_atom": 95}, "structure": {"cell": {"a": 6.706, "b": 3.794, "c": 6.748, "beta": 108.43}, "sites": [["Sc", "2m", 0.2342, 0, 0.7347], ["Sc", "2n", 0.2442, 0.5, 0.259], ["Au", "1a", 0, 0, 0], ["P", "1f", 0, 0.5, 0.5], ["Se", "1e", 0.5, 0.5, 0], ["Se", "1g", 0.5, 0, 0.5]], "relaxed_in": "r²SCAN", "before_relaxation": {"source": "a calculated one from the Alexandria database", "space_group": "P2/m", "cell": {"a": 6.702, "b": 3.801, "c": 6.778, "beta": 108.34}, "sites": [["Sc", "2m", 0.235, 0, 0.7316], ["Sc", "2n", 0.2474, 0.5, 0.2631], ["Au", "1a", 0, 0, 0], ["P", "1f", 0, 0.5, 0.5], ["Se", "1e", 0.5, 0.5, 0], ["Se", "1g", 0.5, 0, 0.5]]}}, "notes_on_the_results": {"notes": ["Through its 2 P and 3 Se, Sc1 shares edges with 8 Sc, and corners with 9 Sc (Sc–P/Se–Sc 90 to 180°). Through its 1 P and 3 Se, Sc2 shares edges with 5 Sc, and corners with 10 Sc (Sc–P/Se–Sc 88 to 180°). That count leaves out Au.", "The formation energy is relative to hcp Sc (ferromagnetic in r²SCAN, unlike the real metal; the moments lower that metal by about 40 meV per Sc atom), fcc Au, black P (measured enthalpies usually start from red P or else from white P, which lies higher) and trigonal Se.", "The ScAu in the mixture lies 5 meV per atom below a measured form, which is in space group Pm-3m (COD 1510291).", "No lower state came from starting with parallel or opposed spins."]}, "run_times": {"relaxation_and_ground_state": ["The learned potential PET-MAD, first guess at the structure, which DFT may not use (8 atoms): 10 s on 4 vCPUs (Intel Xeon).", "Our DFT code, r²SCAN single point, 9 runs (8 atoms): from 19 s (224 k-points, light settings) to 65 s (224 k-points, spin-polarised, light settings) on 4 vCPUs (Intel Xeon), summing to 6.0 min.", "Our DFT code, r²SCAN single point, 3 runs: from 6 s (8 atoms, 560 k-points) to 15 s (16 atoms, 120 k-points, spin-polarised, light settings) on 16 vCPUs, summing to 30 s.", "Our DFT code, r²SCAN relaxation (8 atoms, 240 k-points, 5 steps): 10 s on 16 vCPUs (Intel Xeon).", "Our DFT code, r²SCAN single point with band energies (8 atoms, 294 k-points, bands at 374 k-points): 13 s on 16 vCPUs (Intel Xeon).", "Our DFT code, r²SCAN single point with density of states (8 atoms, 128 k-points, 1,024-point k-mesh for the density of states): 9 s on 16 vCPUs (Intel Xeon).", "Our DFT code, r²SCAN+SOC single point with density of states (8 atoms, 128 k-points, 1,024-point k-mesh for the density of states): 43 s on 16 vCPUs (Intel Xeon).", "Together these used 52 vCPU-minutes."]}}